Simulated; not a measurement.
{"formula": "Tb5Ru19P12", "space_group": "P-62m", "property": "electric field gradients and quadrupole couplings", "method": {"name": "r²SCAN", "program": "our DFT code", "known_error": "In our tests on 74 crystals, 83 quadrupole couplings of various elements lay typically 10% from the measured ones, and within 25% four times in five, though small ones can be far off."}, "notes": ["The gradients are for atoms at rest. Vzz is the tensor's principal value of largest size. A coupling is the size of eQVzz/h, for the isotope's tabulated quadrupole moment Q (Stone, IAEA, INDC(NDS)-0833, 2021). A site's number counts its element's sites in the structure's order.", "In our tests on five metals of lanthanides with 4f in the core, each relaxed in both codes, our DFT code's and VASP's gradients at atoms other than the lanthanide and Pt differed by up to a quarter, and small ones and their asymmetries by more.", "Any hyperfine field from the 4f moments of Tb is left out.", "The remaining notes are on the crystal's structure and ground state.", "Tb is calculated as trivalent, with its 4f electrons held in the core, so their moment and levels are left out. Its PAW file is pslibrary's, regenerated with an added f projector that was set by agreement with VASP."], "caution": "Some of these results are doubtful; see the notes after them.", "structure": {"cell": {"a": 12.452, "c": 3.966}, "sites": [["Tb", "2c", "1/3", "2/3", 0], ["Tb", "3g", 0.1838, 0, 0.5], ["Ru", "1a", 0, 0, 0], ["Ru", "3f", 0.5548, 0, 0], ["Ru", "3g", 0.7169, 0, 0.5], ["Ru", "6j", 0.185, 0.8076, 0], ["Ru", "6k", 0.1254, 0.4922, 0.5], ["P", "3f", 0.3735, 0, 0], ["P", "3f", 0.8147, 0, 0], ["P", "6k", 0.1716, 0.6946, 0.5]], "relaxed_in": "r²SCAN", "starting_structure": "a calculated one from the Materials Project"}, "values": {"sites": {"Tb1": {"Vzz_1e21_V_per_m2": null}, "Tb2": {"Vzz_1e21_V_per_m2": null}, "Ru1": {"Vzz_1e21_V_per_m2": 15.4, "asymmetry": 0.0, "Vzz_axis": "along c", "isotope": "101Ru", "quadrupole_coupling_size_MHz": 171, "highest_NQR_line_MHz": 51.4}, "Ru2": {"Vzz_1e21_V_per_m2": -8.98, "asymmetry": 0.68, "Vzz_axis": "at right angles to c (towards a neighbouring P)", "isotope": "101Ru", "quadrupole_coupling_size_MHz": 99.8, "highest_NQR_line_MHz": 27.8}, "Ru3": {"Vzz_1e21_V_per_m2": 4.49, "asymmetry": 0.39, "Vzz_axis": "at right angles to c", "isotope": "101Ru", "quadrupole_coupling_size_MHz": 50.0, "highest_NQR_line_MHz": 14.6}, "Ru4": {"Vzz_1e21_V_per_m2": 5.37, "asymmetry": 0.03, "Vzz_axis": "at right angles to c", "isotope": "101Ru", "quadrupole_coupling_size_MHz": 59.7, "highest_NQR_line_MHz": 17.9}, "Ru5": {"Vzz_1e21_V_per_m2": 3.37, "asymmetry": 0.55, "Vzz_axis": "at right angles to c", "isotope": "101Ru", "quadrupole_coupling_size_MHz": 37.4, "highest_NQR_line_MHz": 10.7}, "P1": {"Vzz_1e21_V_per_m2": 3.38, "asymmetry": 0.46}, "P2": {"Vzz_1e21_V_per_m2": -2.13, "asymmetry": 0.54}, "P3": {"Vzz_1e21_V_per_m2": 2.77, "asymmetry": 0.84}}}, "ground_state": {"method": "r²SCAN", "program": "our DFT code", "energy_above_hull_meV_per_atom": 0, "magnetic_order_without_4f_moments": "none"}, "notes_on_the_results": {"notes": ["In 10²¹ V/m², Vzz comes out as +0.77 (asymmetry 0.00) at Tb1 and −4.89 (asymmetry 0.53) at Tb2. That isn't given as a value, since the 4f electrons are frozen as a round shell, which leaves out their own gradient.", "By Löwdin's projections, Ru1's d orbitals hold 7.65 electrons, and dxy + dx²−y² − (dxz + dyz)/2 − dz² is −0.23, with z along the axis of Vzz; Ru2's d orbitals hold 7.40 electrons, and dxy + dx²−y² − (dxz + dyz)/2 − dz² is −0.01, with z along the axis of Vzz; Ru4's d orbitals hold 7.49 electrons, and dxy + dx²−y² − (dxz + dyz)/2 − dz² is −0.13, with z along the axis of Vzz. These counts move charge from anions to cations, so they compare only between sites with like neighbours, and to about 0.03 electron. A positive imbalance makes Vzz more positive, but uneven p orbitals, which aren't counted, often outweigh it.", "At P1, P2 and P3, a coarser mesh of k-points may change the gradient by up to a quarter, or by 0.04 × 10²¹ V/m² where it is small.", "Where the asymmetry is near 1, Vzz's sign and axis say little."]}, "run_times": {"this_property": ["Our DFT code, r²SCAN single point with electric field gradients, 2 runs (36 atoms): 56 s (325 k-points) and 56 s (176 k-points) on 16 vCPUs (AMD EPYC).", "Our DFT code, r²SCAN single point (36 atoms, 208 k-points): 85 s on 16 vCPUs (AMD EPYC).", "Together these used 53 vCPU-minutes."]}}